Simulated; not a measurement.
{"material": "amorphous Si₉₅Al₅ oxide", "family": "silicate glasses and oxynitrides", "design": {"base": "Si", "second": "Al", "second_percent": 5, "third": null, "third_percent": 0, "fourth": null, "fourth_percent": 0, "nitrogen": 0}, "nominal_atomic_percent": {"Al": 1.68, "O": 66.39, "Si": 31.93}, "method": "One cell of this glass, which learned potentials quenched from the melt and DFT then relaxed. One cell's values scatter about the glass's. Springs kept the hot anions from pairing. So fast a quench leaves more disorder than a real glass has, and the composition may really crystallise or unmix. VASP then calculated the cells in r²SCAN+rVV10 at one k-point, without spin. A cell counts as relaxed if no force is over 0.15 eV/Å. A learned potential proposes how the ions follow a strain or a field, and directions in which it slides are pinned. That can leave one cell's modulus a fifth too high. The moduli are Voigt's averages, an upper bound. Neighbours are counted within 1.32 times the cation's usual distance to its three nearest anions, and their means are over the cations. The mean bond length averages each kind of bond's median. The formation energy is from the elements' crystals and molecules, whose runs had their own cutoff and k-meshes, with no correction. The electrons' responses are plain r²SCAN's. The spectrum is of independent electrons on a finer mesh, with the empty bands raised by HSE06's shift. Tauc's line is fitted where α is 30,000 to 200,000 per cm, and no gap is given where it ends well below the cells' lowest transitions. The index is at 633 nm, from ε∞ in a finite field, with that spectrum's dispersion.", "check_against_measurements": {"summary": "Against measurements on dense films and bulk glasses of oxides and oxynitrides, this method's mean error, and its root-mean-square error in a change, were: density 1% low and 5% (45 cases); Young's modulus 18% low and 21% (29 cases); index 1% high and 3% (34 cases); dielectric constant κ 3% low and 37% (76 cases); Tauc gap 13% low and 23% (31 cases, and 1 with no value). Over amorphous materials of all sorts, they were 1% high and 2% for 50 bond lengths, and 1% high and 13% for 53 coordination numbers. No formation energy or thermal conductivity was compared.", "properties": {"density": {"bar": "met", "least_change_taken_as_resolved": "12%"}, "Young's modulus": {"bar": "missed, with an error in a change of 21% (23% among films), against a bar of 11% and 64% for predicting no change", "least_change_taken_as_resolved": "26%"}, "refractive index": {"bar": "missed, with an error in a change of 4.1% among films, against a bar of 3.5% and 19% for predicting no change", "least_change_taken_as_resolved": "7%"}, "dielectric constant κ": {"bar": "missed, with an error in a change of 37% (45% among films), against a bar of 15% and 90% for predicting no change", "least_change_taken_as_resolved": "57%"}, "Tauc gap": {"bar": "missed, with an error in a change of 23%, against a bar of 9% and 39% for predicting no change", "least_change_taken_as_resolved": "26%"}, "mean bond length": {"bar": "missed, with an error in a change of 2.7% among films, against a bar of 2% and 22% for predicting no change", "least_change_taken_as_resolved": "4%"}, "mean coordination number": {"bar": "missed, with an error in a change of 13% (15% among films), against a bar of 10% and 69% for predicting no change", "least_change_taken_as_resolved": "17%"}}}, "atoms_in_the_cell": {"Al": 2, "O": 67, "Si": 32}, "density_g_per_cm3": 2.285, "youngs_modulus_gpa": 72.604, "mean_coordination": 4.029, "mean_bond_length_angstrom": 1.628, "formation_energy_ev_per_atom": -2.964, "static_dielectric_constant": 4.108, "refractive_index": 1.479, "tauc_gap_ev": 7.472, "bulk_modulus_gpa": 41.937, "shear_modulus_gpa": 29.966, "electronic_dielectric_constant": 2.164, "hse06_gap_between_levels_at_gamma_ev": 6.308, "failures": [], "structure_from_the_learned_potential": {"cubic_cell_side_angstrom": 11.391, "positions_angstrom": {"Al": [[8.229, 8.07, 3.26], [11.338, 3.485, 5.043]], "O": [[11.365, 8.072, 5.188], [2.884, 5.557, 9.527], [3.885, 8.466, 4.744], [4.523, 3.24, 7.306], [7.123, 6.907, 10.19], [3.651, 4.21, 5.001], [0.28, 5.385, 9.242], [3.633, 8.289, 2.203], [5.633, 10.403, 5.385], [10.567, 5.741, 0.354], [7.959, 10.146, 8.424], [7.499, 0.387, 1.168], [8.182, 9.377, 11.076], [9.636, 0.752, 8.086], [2.174, 4.456, 7.358], [9.116, 7.879, 9.078], [4.173, 9.694, 0.084], [8.935, 5.282, 9.755], [4.45, 5.818, 6.875], [0.748, 2.566, 0.885], [0.001, 5.465, 5.347], [5.744, 8.091, 6.518], [11.165, 3.36, 3.316], [7.226, 2.872, 0.792], [10.039, 3.645, 6.206], [1.041, 2.289, 5.584], [4.503, 0.664, 7.882], [5.479, 10.248, 2.239], [10.389, 10.103, 1.102], [1.522, 10.127, 0.085], [1.935, 6.897, 3.915], [2.582, 8.066, 10.205], [0.402, 7.921, 0.935], [4.334, 6.136, 3.401], [3.665, 9.715, 7.009], [10.031, 9.802, 6.801], [9.265, 7.786, 1.655], [8.854, 1.21, 10.587], [9.413, 6.055, 7.488], [0.255, 0.85, 2.722], [8.088, 11.329, 6.041], [1.952, 0.352, 7.23], [10.52, 3.454, 10.508], [0.085, 1.118, 10.089], [6.959, 6.234, 7.839], [5.293, 3.827, 2.632], [7.852, 4.309, 2.904], [10.648, 10.498, 4.385], [7.997, 9.664, 2.359], [1.086, 9.774, 2.662], [6.097, 8.035, 1.035], [10.938, 6.467, 2.993], [9.612, 2.029, 1.592], [1.776, 11.282, 4.661], [4.573, 6.512, 11.165], [6.117, 1.578, 5.961], [2.901, 10.595, 9.379], [7.027, 0.414, 3.738], [8.877, 8.614, 4.713], [7.156, 6.8, 3.392], [10.135, 10.304, 9.786], [6.589, 5.386, 0.882], [8.789, 5.623, 5.003], [3.574, 1.487, 5.562], [4.671, 7.453, 8.778], [6.183, 4.871, 4.844], [1.653, 3.232, 9.767]], "Si": [[3.664, 4.442, 6.639], [5.511, 6.852, 7.531], [0.543, 9.514, 1.174], [8.931, 10.889, 7.322], [8.819, 9.357, 9.559], [3.434, 7.451, 3.585], [8.984, 9.34, 1.046], [4.723, 9.178, 5.916], [10.03, 0.547, 9.658], [1.713, 4.644, 8.936], [10.703, 6.867, 1.458], [4.838, 9.003, 1.383], [4.694, 1.76, 6.7], [3.663, 6.896, 9.904], [0.399, 6.748, 4.368], [11.128, 2.268, 2.151], [3.248, 11.012, 7.885], [2.8, 9.61, 10.624], [0.593, 10.981, 3.633], [8.261, 6.47, 8.847], [10.418, 5.033, 10.253], [6.693, 0.222, 5.315], [2.019, 1.061, 5.757], [6.707, 4.063, 1.771], [4.822, 4.705, 3.958], [9.78, 5.225, 6.213], [0.474, 2.574, 10.677], [6.897, 10.967, 2.393], [6.17, 6.696, 0.047], [7.52, 5.39, 4.081], [10.222, 9.229, 5.302], [8.342, 1.696, 0.662]]}}, "structure_relaxed_by_dft": {"cubic_cell_side_angstrom": 11.374, "positions_angstrom": {"Al": [[8.21, 8.049, 3.251], [11.315, 3.481, 5.035]], "O": [[11.347, 8.056, 5.184], [2.867, 5.553, 9.514], [3.899, 8.455, 4.726], [4.519, 3.256, 7.294], [7.112, 6.907, 10.177], [3.633, 4.197, 4.984], [0.262, 5.368, 9.216], [3.621, 8.27, 2.188], [5.635, 10.403, 5.365], [10.543, 5.728, 0.347], [7.944, 10.138, 8.415], [7.502, 0.369, 1.158], [8.164, 9.371, 11.064], [9.64, 0.749, 8.068], [2.16, 4.453, 7.338], [9.104, 7.862, 9.075], [4.182, 9.678, 0.079], [8.906, 5.256, 9.732], [4.426, 5.831, 6.838], [0.756, 2.572, 0.889], [11.371, 5.45, 5.341], [5.745, 8.096, 6.514], [11.14, 3.363, 3.311], [7.219, 2.855, 0.785], [10.017, 3.628, 6.201], [1.046, 2.3, 5.574], [4.511, 0.673, 7.878], [5.473, 10.232, 2.249], [10.373, 10.101, 1.111], [1.53, 10.127, 0.101], [1.937, 6.885, 3.916], [2.564, 8.058, 10.202], [0.394, 7.914, 0.929], [4.332, 6.122, 3.395], [3.656, 9.721, 6.983], [10.017, 9.774, 6.801], [9.25, 7.777, 1.653], [8.848, 1.196, 10.561], [9.389, 6.054, 7.471], [0.267, 0.848, 2.721], [8.087, 11.314, 6.025], [1.953, 0.381, 7.243], [10.502, 3.435, 10.492], [0.102, 1.104, 10.085], [6.93, 6.212, 7.837], [5.286, 3.806, 2.624], [7.843, 4.297, 2.899], [10.623, 10.484, 4.382], [7.987, 9.649, 2.369], [1.082, 9.75, 2.675], [6.097, 8.021, 1.043], [10.925, 6.458, 2.988], [9.607, 2.011, 1.584], [1.768, 11.26, 4.68], [4.564, 6.505, 11.147], [6.122, 1.596, 5.954], [2.914, 10.583, 9.37], [7.026, 0.44, 3.723], [8.861, 8.59, 4.702], [7.13, 6.784, 3.387], [10.129, 10.278, 9.769], [6.583, 5.369, 0.876], [8.781, 5.614, 4.988], [3.577, 1.488, 5.565], [4.651, 7.448, 8.761], [6.171, 4.846, 4.841], [1.653, 3.229, 9.748]], "Si": [[3.649, 4.447, 6.618], [5.493, 6.85, 7.512], [0.544, 9.507, 1.181], [8.924, 10.872, 7.309], [8.803, 9.342, 9.547], [3.432, 7.437, 3.575], [8.967, 9.338, 1.049], [4.723, 9.18, 5.9], [10.033, 0.54, 9.64], [1.702, 4.64, 8.916], [10.684, 6.854, 1.452], [4.833, 8.991, 1.384], [4.701, 1.771, 6.698], [3.647, 6.892, 9.892], [0.401, 6.735, 4.365], [11.118, 2.263, 2.15], [3.25, 11.009, 7.878], [2.799, 9.604, 10.615], [0.594, 10.966, 3.64], [8.238, 6.458, 8.834], [10.389, 5.014, 10.233], [6.696, 0.241, 5.301], [2.018, 1.069, 5.76], [6.699, 4.046, 1.764], [4.811, 4.685, 3.947], [9.76, 5.21, 6.205], [0.482, 2.566, 10.665], [6.891, 10.953, 2.392], [6.163, 6.684, 0.052], [7.505, 5.376, 4.077], [10.202, 9.211, 5.298], [8.337, 1.683, 0.65]]}}, "run_times": ["melt and quench on the learned potential PET-MAD-S 1.6 (with VASP's single points, to correct its pressure), 5 runs (101 atoms): 6,419 to 7,019 s each on 4 vCPUs (AMD EPYC).", "r²SCAN+rVV10 relaxation in VASP, 6 runs (99 to 101 atoms): 194 to 413 s each on 16 vCPUs (AMD EPYC, Intel Xeon).", "r²SCAN response to a field in VASP, 4 runs (101 atoms): 1,042 to 2,317 s each on 16 vCPUs (AMD EPYC).", "r²SCAN+rVV10 force constants in VASP, 4 runs (101 atoms): 458 to 808 s each on 16 vCPUs (AMD EPYC, Intel Xeon).", "r²SCAN+rVV10 elastic constants in VASP, 6 runs (99 to 101 atoms): 796 to 1,124 s each on 16 vCPUs (AMD EPYC).", "HSE06 levels in VASP, 4 runs (101 atoms): 151 to 207 s each on 16 vCPUs (AMD EPYC).", "r²SCAN optical spectrum in VASP, 4 runs (101 atoms): 514 to 1,076 s each on 16 vCPUs (AMD EPYC).", "r²SCAN response to a field in VASP (again, by damped steps, as the Born charges had missed their sum rule), 3 runs (101 atoms): 1,732 to 3,153 s each on 16 vCPUs (AMD EPYC, Intel Xeon).", "melt and quench on the learned potential PET-MAD-S 1.6 (99 atoms): 9,451 s on 4 vCPUs (AMD EPYC)."]}